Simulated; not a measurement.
{"formula": "Pt2Sn", "space_group": "Pnma", "property": "Mössbauer parameters", "of": {"nucleus": "119Sn"}, "method": {"name": "r²SCAN", "program": "dft", "known_error": "In our tests its isomer shifts missed 27 measured ones by 0.12 mm/s on average, and its splittings were typically a quarter off, and too large for tin(II)."}, "notes": ["The parameters are for atoms at rest. Velocities are for the γ ray of 23.87 keV. The splitting has the sign of eQVzz, for the excited level's tabulated quadrupole moment Q of −132 mb (Stone, IAEA, INDC(NDS)-0833, 2021).", "The isomer shift is against CaSnO₃ or SnO₂, from the density at the nucleus by a straight line that is fitted to the measured shifts of 27 sites. How well it ranks similar crystals hasn't been tested.", "Spin–orbit coupling is left out, which can move the gradients at and beside Pt and Sn. In our tests it moved some heavy elements' by next to nothing, and Bi's in Bi₂Se₃ by over half."], "caution": "The crystal's structure or ground state is in some doubt; see the notes after the results.", "structure": {"cell": {"a": 6.428, "b": 3.721, "c": 8.755}, "sites": [["Pt", "4c", 0.0884, 0.25, 0.1977], ["Pt", "4c", 0.1116, 0.25, 0.5954], ["Sn", "4c", 0.1955, 0.25, 0.9022]], "relaxed_in": "r²SCAN", "starting_structure": "a calculated one from the Alexandria database"}, "values": {"sites": {"Sn": {"isomer_shift_mm_per_s": 1.43, "quadrupole_splitting_mm_per_s": 0.96, "Vzz_1e21_V_per_m2": -11.4, "asymmetry": 0.39, "Vzz_axis": "at 49° to its shortest bond (to Pt)"}}}, "ground_state": {"method": "r²SCAN", "program": "dft", "energy_above_hull_meV_per_atom": 73, "magnetic_order": "none"}, "notes_on_the_results": {"notes": ["By Löwdin's projections, Sn's valence shell holds 1.40 s and 2.68 p electrons, of which the p orbital along the axis of Vzz holds 1.00 electrons, and the two across it 0.84 each on average. These counts move charge from anions to cations, so they compare only between sites with like neighbours, and to about 0.03 electron. In our tests an imbalance of under 0.2 electron followed the gradient poorly. In a few test crystals an s electron was worth about +3.6 mm/s of shift, and a p electron −0.4.", "The remaining notes are on the crystal's structure and ground state.", "Another structure of this formula, one built by analogy with a form of Pt₂Si, in space group I4/mmm, lies 15 meV per atom below the crystal."]}, "run_times": {"this_property": ["r²SCAN single point with electric field gradients, 2 runs (12 atoms): 16 s (432 k-points) and 29 s (840 k-points) on 16 vCPUs (Intel Xeon).", "r²SCAN single point (12 atoms, 432 k-points): 19 s on 16 vCPUs (Intel Xeon).", "Together these used 17 vCPU-minutes."]}}